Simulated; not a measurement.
{"formula": "BaGeO3", "space_group": "C2/c", "property": "elastic stiffness", "method": {"name": "r²SCAN, from the stresses under strains of about 1% with the atoms relaxed, at 0 K", "program": "dft", "known_error": "In our tests of r²SCAN on semiconductors and insulators without moments, the bulk modulus was typically 6% from the measured one (167 crystals), and the shear modulus 4%, mostly too high (57)."}, "notes": ["The constants are the independent ones, in Voigt's notation, with x along a and y in the plane of a and b.", "The first three moduli are a polycrystal's, as Hill's means of Reuss's and Voigt's bounds, and they give the sound speeds and the Debye temperature. The hydrostatic bulk modulus is a single crystal's, in the limit of zero pressure. The minimum conductivity is Cahill's estimate of what vibrations alone would carry in the same solid fully disordered, at high temperature, and isn't the crystal's.", "An elastically stable crystal can still have unstable vibrations.", "The remaining notes are on the crystal's structure and ground state.", "The gap in r²SCAN is typically 20 to 30% too narrow, by our tests."], "caution": "Some of these results are doubtful; see the notes after them.", "values": {"bulk_modulus_GPa": 72.6, "shear_modulus_GPa": 22.9, "young_modulus_GPa": 62.2, "poisson_ratio": 0.36, "elastically_stable": true, "elastic_constants_GPa": {"C11": 141, "C12": 62.3, "C13": 62.4, "C22": 108, "C23": 61.0, "C33": 81.2, "C44": 45.2, "C55": 24.4, "C66": 25.4, "C15": -3.8, "C25": -4.1, "C35": 18.1, "C46": -3.7}, "density_g_per_cm3": 5.18, "hydrostatic_bulk_modulus_GPa": 67.3, "bulk_modulus_bounds_GPa": [67.3, 77.9], "shear_modulus_bounds_GPa": [17.3, 28.6], "universal_anisotropy_index": 3.4, "bulk_over_shear_modulus": 3.17, "young_moduli_along_x_y_z_GPa": [77.2, 46.3, 21.7], "linear_compressibilities_along_x_y_z_per_TPa": [0.49, 1.19, 13.2], "longitudinal_sound_speed_km_per_s": 4.46, "transverse_sound_speed_km_per_s": 2.1, "mean_sound_speed_km_per_s": 2.37, "debye_temperature_K": 277, "minimum_lattice_thermal_conductivity_W_per_m_K": 0.74}, "measured": ["Measured on BaGeO3 (hexagonal): density 4.73 g/cm³."], "structure": {"cell": {"a": 11.072, "b": 11.688, "c": 5.11, "beta": 90.92}, "sites": [["Ba", "4e", 0, 0.1099, 0.25], ["Ba", "4e", 0, 0.6773, 0.25], ["Ge", "8f", 0.225, 0.4117, 0.2769], ["O", "8f", 0.1202, 0.1026, 0.7391], ["O", "8f", 0.1303, 0.2986, 0.2168], ["O", "8f", 0.1791, 0.4629, 0.5938]], "relaxed_in": "r²SCAN", "starting_structure": "a guess, made by putting other elements into another crystal's structure, and relaxing or resizing it with learned potentials"}, "ground_state": {"method": "r²SCAN", "program": "dft", "energy_above_hull_meV_per_atom": 63, "magnetic_order": "none"}, "notes_on_the_results": {"notes": ["The crystal is so anisotropic that its polycrystal's shear modulus, and what follows from that, is only a rough guide.", "The remaining notes are on the crystal's structure and ground state.", "The crystal lies 63 meV per atom above another structure of this formula, one from OQMD in space group C2/c too but with its atoms arranged differently.", "Another structure of this formula, one from the Materials Project in space group P2_12_12_1, lies 48 meV per atom below the crystal."]}, "run_times": {"this_property": ["r²SCAN relaxation in a fixed cell for the elastic constants, 9 runs (20 atoms, 54 k-points): from 11 s (2 steps) to 50 s (6 steps) on 16 vCPUs (Intel Xeon), summing to 4.4 min."]}}